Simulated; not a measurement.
{"formula": "Mg4Cu2Zn", "space_group": "R-3m", "property": "orbital make-up of the electronic states", "method": {"name": "r²SCAN, with Löwdin's projections of the states", "program": "our DFT code", "known_error": "In our tests on 61 crystals, our DFT code and VASP agreed within 0.05 eV on a centre and 1 point on a share nine times in ten, but another choice of orbitals often changes a share by 10 to 60% of itself, and typically moves a centre by 0.1 eV, or by 0.3 for an early metal's d and 0.7 for a metal's p."}, "notes": ["Our DFT code projects the states on free atoms' orbitals, made orthogonal by Löwdin's method, and our own script averages over energy, so counts and shares are approximate.", "A shell's centre is the mean energy of the middle 80% of its filled states, over all its element's atoms, and its marks are the means around their 10% and 90% points. Its count includes its share of the bonds, so a formally empty shell has one too.", "In our tests against measurement (in arXiv:1505.05245 and arXiv:2007.11150), r²SCAN put the d states of Zn and Cd 1.6 to 3.2 eV too high.", "Energies are from the Fermi level, and states are counted down to −12 eV, or −17 for Zn 3d. A shell may have gaps between its marks, so its centre is a mean and needn't be a level. Weight in a distant band can pull a mark far out, and the centre too.", "Densities of states are of both spins, and are converged to about 5%, except beside narrow peaks and in dips. Those at the Fermi level are averaged over about 0.1 eV, so beside a steep edge they take in its tail."], "caution": "Some of these results are doubtful; see the notes after them.", "values": {"filled_shells": {"Cu 3d": {"electrons_per_atom": 9.9, "centre_eV": -3.32, "lower_mark_eV": -3.7, "upper_mark_eV": -2.9}, "Zn 3d": {"electrons_per_atom": 10.0, "centre_eV": -7.71, "lower_mark_eV": -7.8, "upper_mark_eV": -7.6}}, "states_at_the_fermi_level_per_eV_per_atom": 0.28, "mean_states_per_eV_per_atom_in_ranges_from_the_fermi_level": {"−1.5 to 0 eV": 0.33, "−0.3 to 0 eV": 0.28, "0 to 0.3 eV": 0.28, "0 to 1.5 eV": 0.3}, "shares_at_the_fermi_level_percent": {"Cu 3d": 4, "the rest": 96}, "states_at_the_fermi_level_per_eV_per_atom_of_its_element": {"Cu 3d": 0.04, "Zn 3d": 0.005}}, "structure": {"cell": {"a": 4.47, "c": 21.257}, "sites": [["Mg", "6c", 0, 0, 0.1301], ["Mg", "6c", 0, 0, 0.3834], ["Cu", "6c", 0, 0, 0.2571], ["Zn", "3a", 0, 0, 0]], "relaxed_in": "r²SCAN", "starting_structure": "a calculated one from the Alexandria database"}, "ground_state": {"method": "r²SCAN", "program": "our DFT code", "energy_above_hull_meV_per_atom": 101, "magnetic_order": "none"}, "notes_on_the_results": {"notes": ["Within 1.5 eV of the Fermi level the density of states, per eV and atom and averaged over about 0.1 eV, is highest (0.36) at −1.15 eV. Within 1.5 eV of the Fermi level it is lowest (0.27) at +1.10 eV.", "The rest of the states lies in shells that aren't named, such as most elements' outer s, or in no orbital, as between the atoms. At the Fermi level it is so large that the named shells are a poor description. Most metals' empty p shells aren't projected on, so their neighbours' counts and shares take in part of that weight."]}, "run_times": {"this_property": ["Our DFT code, r²SCAN single point with density of states (7 atoms, 9×9×9 k-mesh, 17×17×17 k-mesh for the density of states): 20 s on 16 vCPUs (Intel Xeon)."]}}